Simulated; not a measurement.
{"formula": "YTi0.875Al0.125O3", "space_group": "Pnma", "property": "random alloy", "of": {"alloy": "YTi1-xAlxO3", "x": 0.125}, "method": {"name": "r²SCAN+U (U = 1.4 eV on Ti) on a special quasirandom cell of 80 atoms, at 0 K and without the entropy of mixing; the gap is HSE06's without spin–orbit coupling, from that cell's highest filled level to its lowest empty one", "program": "The DFT code, and icet 4.0 for the arrangement", "known_error": "In our tests on seven magnetic oxides of Ti or V, HSE06's gap was 0.9 to 2.2 eV wider than the measured one."}, "notes": ["The gap is that of one small arrangement, whose outermost levels may lie on a few atoms, so it can differ in a larger cell.", "In our tests two codes' mixing energies differed by up to 1.3 meV per atom, which here would be 0.06 eV in the interaction parameter.", "HSE06 can hold up the moments of an open d shell, and open a false gap in a compound that is really a metal, or make a real gap far too wide.", "r²SCAN+U can choose the wrong magnetic order for an end member, or give one to a crystal that really has none.", "The cell holds only 2 Al atoms, so it is a rough stand-in for a random alloy.", "The distances are means over each shared site's 6 nearest atoms.", "Our list of phases has no other structure of this formula, so none was compared."], "caution": "Some of these results are doubtful; see the notes after them.", "values": {"band_gap_eV": 2.2, "mixing_energy_meV_per_atom": 6.7, "interaction_parameter_eV_per_shared_site": 0.306, "formation_energy_eV_per_atom": -3.605, "net_spin_moment_μB_per_atom": 0.17, "mean_sizes_of_spin_moments_in_atomic_spheres_μB": {"Ti": 0.68}, "density_g_per_cm3": 5.28, "volume_Å3_per_atom": 11.46, "volume_above_vegards_law_percent": 0.3, "mean_nearest_neighbour_distances_Å": {"Ti–O": 2.05, "Al–O": 1.95}}, "structure": {"cell": {"a": 5.687, "b": 7.587, "c": 5.313}, "sites": [["Y", "4c", 0.0736, 0.25, 0.4783], [{"Ti": 0.875, "Al": 0.125}, "4a", 0, 0, 0], ["O", "4c", 0.4582, 0.25, 0.6201], ["O", "8d", 0.1903, 0.557, 0.6915]], "relaxed_in": "r²SCAN+U", "starting_structure": "one between the relaxed YTiO3 and YAlO3, both begun in the structure of YTiO3, which is a measured one from the Crystallography Open Database"}, "ground_state": {"method": "r²SCAN+U", "program": "dft", "energy_above_hull_meV_per_atom": 7}, "notes_on_the_results": {"notes": ["The cell's spins were started in the ferromagnetic order that was found for YTiO3, with its ions' orbitals filled as in the end members. No other start was tried, so a lower state may exist, and a real alloy's spins may be disordered. The mixing energy is taken from each end member's own lowest state, which for YAlO3 has no moments.", "A U can give moments to a compound with one d electron that really has none, as it does the metal SrVO₃, and VO₂, whose ions really pair. An end member here has similarly small moments, so the alloy's values may share that doubt.", "The structure is the supercell's average, in YTiO3's symmetry, and the atoms lie up to 0.13 Å from its sites. A learned potential took the relaxation's first steps, and DFT finished it.", "The formation energy is relative to hcp Y (ferromagnetic in r²SCAN, unlike the real metal; the moments lower it by about 40 meV per atom), Ti's fitted energy, fcc Al and O₂'s fitted energy."]}, "run_times": {"this_property": ["r²SCAN+U single point, 14 runs (spin-polarised): from 8 s (20 atoms, 36 k-points) to 4.9 min (80 atoms, 48 k-points) on 16 vCPUs, summing to 9.2 min.", "r²SCAN+U single point, 18 runs: from 7 s (20 atoms, 24 k-points, spin-polarised, light settings) to 7.1 min (40 atoms, 100 k-points, spin-polarised) on 4 vCPUs, summing to 15 min.", "r²SCAN+U search for the lowest filling of the orbitals, 2 runs (20 atoms, 18 k-points, spin-polarised, light settings): 13 to 68 s each on 4 vCPUs (Intel Xeon 6975P-C).", "r²SCAN+U relaxation (20 atoms, 90 k-points, spin-polarised, 8 steps): 5 s on one H100 GPU.", "r²SCAN+U relaxation (80 atoms, 3×3×3 k-mesh, spin-polarised, 6 steps): 6.3 min on 16 vCPUs (AMD EPYC).", "r²SCAN+U single point with band energies, 2 runs (20 atoms, 200 k-points, spin-polarised): 33 s (bands at 15 k-points) and 73 s (bands at 72 k-points) on 4 vCPUs.", "r²SCAN+U single point with band energies, 3 runs (spin-polarised): from 16 s (20 atoms, 200 k-points, bands at 10 k-points) to 7.5 min (80 atoms, 48 k-points, bands at 37 k-points) on 16 vCPUs, summing to 15 min.", "The learned potential PET-MAD, first guess at the structure, which DFT may not use (20 atoms): 10 s on 4 vCPUs (Intel Xeon).", "r²SCAN single point, 3 runs (20 atoms): from 13 s (54 k-points, spin-polarised) to 24 s (200 k-points) on 4 vCPUs (AMD EPYC), summing to 58 s.", "r²SCAN relaxation (20 atoms, 54 k-points, 5 steps): 8 s on 16 vCPUs (AMD EPYC).", "r²SCAN relaxation (20 atoms, 36 k-points, 6 steps): 12 s on 4 vCPUs (AMD EPYC).", "r²SCAN single point with band energies, 2 runs (20 atoms, 200 k-points): 8 s (bands at 12 k-points) and 12 s (bands at 80 k-points) on 16 vCPUs (AMD EPYC).", "The learned potential PET-OMat, relaxations of the shaken end members, with the choice of their supercell (80 atoms): 25 s on 4 vCPUs (Intel Xeon).", "icet and the learned potential PET-OMat, search for a special quasirandom structure, and its relaxation to start DFT from (80 atoms): 34 s on 4 vCPUs (Intel Xeon).", "HSE06 single point with band energies (80 atoms, 8 k-points, bands at 3 k-points, spin-polarised): 8.0 min on 32 vCPUs (AMD EPYC).", "Together these used 14 vCPU-hours and 5 s of an H100.", "Its runs, timed or not, include those on its pure end members."]}}